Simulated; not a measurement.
{"material": "Bi(0001) on Zr-ended CaZrO₃(010) (orthorhombic perovskite structure)", "family": "metal films on oxides and halides", "design": {"metal": "Bi(0001)", "substrate": "CaZrO3(010):Zr"}, "interface": "Bi(0001) on Zr-ended CaZrO₃(010) (orthorhombic perovskite structure)", "metal_structure": "α-arsenic", "model": "A clean film on a clean face, at 0 K. It is strained to a common cell with at least six of its atoms to a layer, and never to a smaller one or a multiple of that, even where the two lattices match, so it usually meets the face at many different sites. The work of adhesion is the work to part them, or twice the metal's surface energy if that is less. The contact angle follows from it by the Young–Dupré equation.", "method": "r²SCAN+rVV10 with PAW at 450 eV, in the DFT code. The learned potential PET-MAD searched for the face's reconstruction and the film's placing, and DFT relaxed the lowest that it found, with the ceramic's lower half held and the film's outer layers rigid. There is no dipole correction. Each material's crystal and surface energy, and an insulator's band edges, were calculated once beforehand, and aren't among this design's timed runs.", "check_against_measurements": {"summary": "The work of adhesion was compared with published wetting, mostly read at second hand (Harding 1970, Ogino 1973, Li 1992, Gladkikh 2015, and others). Nearly all is of liquid drops, whose works were divided by 0.78, the median ratio of the liquids' measured tensions to the calculated surface energies. On 46 pairs, changes were 0.73 J/m² off, against 0.84 for predicting none, but changes of substrate alone were no better than predicting none, and Fe, Co and Ni on silica came out about 1 J/m² too low. So the least change is supported only for a change of metal. A single contact angle, fitted to all pairs, does better, at 0.60. Pairs that reacted in the laboratory were left out, though some are allowed here, such as Ti on MgO. The angle was not scored, and the height and the barrier are unchecked. Three pairs that were found later, on Y₂O₃ and BaTiO₃, were missed by 0.4 to 0.6 J/m², and leave those figures nearly as they are. Only 16 of the listed crystals were compared, so the rest are unchecked, as are films of Sb, Bi and compounds.", "properties": {"work of adhesion": {"bar": "missed, with an error in a change of 0.73 J/m² where at most 0.45 was allowed, and 73% of signs right where 80% were needed", "least_change_taken_as_resolved": "0.8 J/m²"}}, "failed": {"a work of adhesion's change between two substrates": "an error in a change of 0.68 J/m², against a bar of 0.45 and 0.60 for predicting no change"}}, "warnings": ["This face's ending names its highest atoms, or an ionic crystal's highest cation, which needn't make up its whole outer plane.", "To fit the cell, the film is strained by over 7% in one direction, far more than a thick film would hold. The work to part is that strained film's, while the metal's surface energy, which sets the contact angle and caps the work of adhesion, is the unstrained one.", "There is no spin–orbit coupling, which weakens the bonds of metallic bismuth, and lowers the conduction edge of a compound of lead or bismuth."], "work_of_adhesion_J_per_m2": 0.42, "work_to_part_J_per_m2": 0.42, "work_to_part_before_sides_relax_J_per_m2": 0.44, "work_to_part_by_PET_MAD_J_per_m2": 0.26, "given_back_as_sides_relax_J_per_m2": {"film": 0.0, "ceramic": 0.02}, "contact_angle_degrees": 70, "metal_surface_energy_J_per_m2": 0.31, "ceramic_surface_energy_mean_of_both_faces_J_per_m2": 1.48, "first_layer_above_highest_ceramic_atom_angstrom": 2.74, "first_layer_to_nearest_ceramic_atom": {"Bi–Ca": {"least_angstrom": 5.35, "mean_angstrom": 5.55, "film_atoms": 7, "film_atoms_near_the_least": 6, "near_means_within_angstrom": 0.35}, "Bi–O": {"least_angstrom": 2.75, "mean_angstrom": 3.38, "film_atoms": 7, "film_atoms_near_the_least": 1, "near_means_within_angstrom": 0.35}, "Bi–Zr": {"least_angstrom": 3.35, "mean_angstrom": 3.48, "film_atoms": 7, "film_atoms_near_the_least": 7, "near_means_within_angstrom": 0.35}}, "in_the_top_angstrom_of_a_cell_of_the_bare_face": "4 O and 2 Zr", "area_angstrom2": 128.1, "film_principal_strains": [0.0745, -0.0376], "angle_as_laid_between_film_shortest_in_plane_bond_and_face_shortest_repeat_degrees": 9.8, "k_mesh": [3, 3, 1], "electron_barrier_with_HSE06_edges_eV": 2.93, "ceramic_HSE06_gap_on_its_mesh_eV": 5.66, "barrier_range_over_the_middle_atoms_eV": 0.12, "barrier_definition": "The bulk's HSE06 conduction edge, lined up on the electrostatic potential at the slab's middle atoms, less the slab's r²SCAN+rVV10 Fermi level. The range is the span of those atoms' line-ups. That span is between single sites of a thin, relaxed slab, and isn't the mean's error. In 173 test designs the innermost atoms alone moved the mean by at most about 0.25 eV.", "bulk_HSE06_and_r2SCAN_edges_seconds_on_16_CPUs": 69, "crystals": ["CaZrO₃ is indexed in Pnma, with a = 5.755 Å, b = 7.991 Å, c = 5.565 Å, as DFT relaxed it. It started from the Crystallography Open Database's entry 1532747, which PET-MAD relaxed first.", "Bi is indexed in R-3m, with a = 4.521 Å, c = 12.034 Å, as DFT relaxed it. It started from the Crystallography Open Database's entry 9009658, which PET-MAD relaxed first."], "structure_relaxed_by_PET_MAD": {"cell_angstrom": [[0.0, 11.511, 0.0], [-11.13, -5.755, 0.0], [0.0, 0.0, 37.971]], "elements": ["Ca", "Ca", "Ca", "Ca", "Ca", "Ca", "Ca", "Ca", "O", "O", "O", "O", "O", "O", "O", "O", "O", "O", "O", "O", "O", "O", "O", "O", "Zr", "Zr", "Zr", "Zr", "Zr", "Zr", "Zr", "Zr", "O", "O", "O", "O", "O", "O", "O", "O", "Ca", "Ca", "Ca", "Ca", "Ca", "Ca", "Ca", "Ca", "O", "O", "O", "O", "O", "O", "O", "O", "O", "O", "O", "O", "O", "O", "O", "O", "Zr", "Zr", "Zr", "Zr", "Zr", "Zr", "Zr", "Zr", "O", "O", "O", "O", "O", "O", "O", "O", "Ca", "Ca", "Ca", "Ca", "Ca", "Ca", "Ca", "Ca", "O", "O", "O", "O", "O", "O", "O", "O", "O", "O", "O", "O", "O", "O", "O", "O", "Zr", "Zr", "Zr", "Zr", "Zr", "Zr", "Zr", "Zr", "O", "O", "O", "O", "O", "O", "O", "O", "Ca", "Ca", "Ca", "Ca", "Ca", "Ca", "Ca", "Ca", "O", "O", "O", "O", "O", "O", "O", "O", "O", "O", "O", "O", "O", "O", "O", "O", "Zr", "Zr", "Zr", "Zr", "Zr", "Zr", "Zr", "Zr", "O", "O", "O", "O", "O", "O", "O", "O", "Bi", "Bi", "Bi", "Bi", "Bi", "Bi", "Bi", "Bi", "Bi", "Bi", "Bi", "Bi", "Bi", "Bi", "Bi", "Bi", "Bi", "Bi", "Bi", "Bi", "Bi", "Bi", "Bi", "Bi", "Bi", "Bi", "Bi", "Bi", "Bi", "Bi", "Bi", "Bi", "Bi", "Bi", "Bi", "Bi", "Bi", "Bi", "Bi", "Bi", "Bi", "Bi"], "positions_angstrom": [[-2.648, 0.357, 5.663], [-2.648, 6.112, 5.663], [-8.213, 6.112, 5.663], [-8.213, 0.357, 5.663], [-5.7, 3.235, 5.663], [-5.7, -2.521, 5.663], [-0.135, 3.235, 5.663], [-0.135, 8.99, 5.663], [-2.242, 2.582, 5.5], [-2.242, 8.337, 5.5], [-7.806, -3.173, 5.5], [-7.806, 2.582, 5.5], [-0.542, 5.46, 5.5], [-0.542, 11.215, 5.5], [-6.106, -0.296, 5.5], [-6.106, 5.46, 5.5], [-3.823, 4.65, 7.01], [-3.823, -1.105, 7.01], [-9.388, -1.105, 7.01], [-9.388, 4.65, 7.01], [-4.525, 1.773, 7.01], [-4.525, 7.528, 7.01], [-10.09, -3.982, 7.01], [-10.09, 1.773, 7.01], [-2.801, 2.894, 7.43], [-2.801, 8.65, 7.43], [-8.366, -2.861, 7.43], [-8.366, 2.894, 7.43], [-5.546, 0.017, 7.43], [-5.546, 5.772, 7.43], [-11.111, -5.738, 7.43], [-11.111, 0.017, 7.43], [-1.744, 1.076, 7.862], [-1.744, 6.832, 7.862], [-7.308, 6.832, 7.862], [-7.308, 1.076, 7.862], [-1.04, 3.954, 7.862], [-1.04, 9.709, 7.862], [-6.604, -1.801, 7.862], [-6.604, 3.954, 7.862], [-2.714, 5.451, 9.476], [-2.714, -0.304, 9.476], [-8.279, -0.304, 9.476], [-8.279, 5.451, 9.476], [-0.068, 2.574, 9.476], [-0.068, 8.329, 9.476], [-5.633, 8.329, 9.476], [-5.633, 2.574, 9.476], [-3.382, 3.121, 9.471], [-3.382, 8.876, 9.471], [-8.947, -2.634, 9.471], [-8.947, 3.121, 9.471], [-4.966, 0.243, 9.471], [-4.966, 5.999, 9.471], [-10.53, 5.999, 9.471], [-10.53, 0.243, 9.471], [-1.097, 4.028, 11.0], [-1.097, 9.783, 11.0], [-6.661, -1.727, 11.0], [-6.661, 4.028, 11.0], [-1.686, 1.15, 11.0], [-1.686, 6.906, 11.0], [-7.251, 6.906, 11.0], [-7.251, 1.15, 11.0], [-5.561, -0.002, 11.458], [-5.561, 5.753, 11.458], [-11.126, 5.753, 11.458], [-11.126, -0.002, 11.458], [-2.786, 2.876, 11.458], [-2.786, 8.631, 11.458], [-8.351, -2.88, 11.458], [-8.351, 2.876, 11.458], [-4.469, 1.729, 11.929], [-4.469, 7.484, 11.929], [-10.034, -4.026, 11.929], [-10.034, 1.729, 11.929], [-3.878, 4.607, 11.929], [-3.878, -1.148, 11.929], [-9.443, -1.148, 11.929], [-9.443, 4.607, 11.929], [-2.867, 0.294, 13.492], [-2.87, 6.053, 13.491], [-8.435, 6.054, 13.496], [-8.43, 0.292, 13.484], [-5.473, 3.175, 13.497], [-5.48, -2.584, 13.493], [-11.041, -2.585, 13.499], [-11.045, 3.174, 13.488], [-2.167, 2.626, 13.468], [-2.171, 8.386, 13.472], [-7.736, -3.124, 13.473], [-7.727, 2.627, 13.467], [-0.614, 5.509, 13.467], [-0.609, -0.246, 13.474], [-6.175, -0.249, 13.473], [-6.176, 5.508, 13.471], [-3.908, 4.559, 14.985], [-3.913, -1.202, 14.98], [-9.472, -1.197, 14.976], [-9.476, 4.557, 14.982], [-4.426, 1.678, 14.984], [-4.429, 7.43, 14.982], [-9.999, -4.074, 15.001], [-9.989, 1.677, 14.963], [-2.759, 2.884, 15.462], [-2.775, 8.638, 15.468], [-8.334, -2.868, 15.473], [-8.33, 2.881, 15.452], [-5.57, 0.005, 15.465], [-5.579, 5.759, 15.466], [-0.012, 0.0, 15.472], [-0.006, 5.762, 15.451], [-1.685, 1.138, 15.954], [-1.677, 6.896, 15.946], [-7.254, 6.892, 15.942], [-7.243, 1.144, 15.953], [-1.072, 4.007, 15.918], [-1.098, 9.772, 15.947], [-6.654, -1.736, 15.952], [-6.654, 4.01, 15.932], [-2.68, 5.509, 17.599], [-2.654, -0.261, 17.636], [-8.198, -0.269, 17.611], [-8.232, 5.512, 17.61], [-0.104, 2.597, 17.601], [-0.142, 8.386, 17.615], [-5.691, 8.375, 17.636], [-5.67, 2.613, 17.607], [-3.373, 3.118, 17.472], [-3.382, 8.848, 17.486], [-8.935, -2.645, 17.491], [-8.966, 3.104, 17.465], [-4.959, 0.216, 17.484], [-4.977, 5.97, 17.484], [-10.534, 5.957, 17.49], [-10.494, 0.232, 17.459], [-1.182, 4.184, 18.946], [-1.193, 9.923, 19.046], [-6.749, -1.569, 19.04], [-6.761, 4.164, 18.981], [-1.586, 1.298, 19.041], [-1.604, 7.043, 19.019], [-7.167, 7.048, 19.035], [-7.159, 1.295, 19.044], [-5.452, -0.012, 19.428], [-5.473, 5.723, 19.427], [-11.024, 5.728, 19.45], [-11.019, -0.024, 19.364], [-2.864, 2.88, 19.409], [-2.894, 8.602, 19.438], [-8.448, -2.894, 19.453], [-8.458, 2.865, 19.38], [-4.498, 1.808, 19.739], [-4.54, 7.533, 19.776], [-10.074, -3.974, 19.777], [-10.107, 1.797, 19.758], [-3.829, 4.672, 19.798], [-3.832, -1.098, 19.79], [-9.417, -1.089, 19.816], [-9.383, 4.653, 19.81], [-18.922, 3.065, 22.74], [-11.035, 5.552, 22.794], [-15.863, 6.319, 22.76], [-9.379, 12.978, 22.718], [-12.646, 9.626, 22.638], [-17.373, 10.52, 22.716], [-14.116, 2.289, 22.766], [-16.311, 3.783, 24.308], [-19.511, 0.544, 24.271], [-13.203, 7.131, 24.257], [-17.919, 7.972, 24.297], [-9.981, 10.392, 24.188], [-14.724, 11.223, 24.202], [-11.515, 2.996, 24.312], [-17.125, 1.11, 26.847], [-9.176, 3.576, 26.847], [-13.945, 4.399, 26.847], [-18.715, 5.221, 26.847], [-10.766, 7.687, 26.847], [-15.535, 8.51, 26.847], [-12.356, 11.798, 26.847], [-19.245, 2.754, 28.46], [-11.296, 5.221, 28.46], [-16.065, 6.043, 28.46], [-9.706, 12.62, 28.46], [-12.886, 9.332, 28.46], [-17.655, 10.154, 28.46], [-14.475, 1.932, 28.46], [-16.595, 3.576, 30.858], [-19.775, 0.288, 30.858], [-13.416, 6.865, 30.858], [-18.185, 7.687, 30.858], [-10.236, 10.154, 30.858], [-15.005, 10.976, 30.858], [-11.826, 2.754, 30.858], [-17.125, 1.11, 32.471], [-9.176, 3.576, 32.471], [-13.945, 4.399, 32.471], [-18.715, 5.221, 32.471], [-10.766, 7.687, 32.471], [-15.535, 8.51, 32.471], [-12.356, 11.798, 32.471]]}, "structure_relaxed_by_DFT": {"cell_angstrom": [[0.0, 11.511, 0.0], [-11.13, -5.755, 0.0], [0.0, 0.0, 37.971]], "elements": ["Ca", "Ca", "Ca", "Ca", "Ca", "Ca", "Ca", "Ca", "O", "O", "O", "O", "O", "O", "O", "O", "O", "O", "O", "O", "O", "O", "O", "O", "Zr", "Zr", "Zr", "Zr", "Zr", "Zr", "Zr", "Zr", "O", "O", "O", "O", "O", "O", "O", "O", "Ca", "Ca", "Ca", "Ca", "Ca", "Ca", "Ca", "Ca", "O", "O", "O", "O", "O", "O", "O", "O", "O", "O", "O", "O", "O", "O", "O", "O", "Zr", "Zr", "Zr", "Zr", "Zr", "Zr", "Zr", "Zr", "O", "O", "O", "O", "O", "O", "O", "O", "Ca", "Ca", "Ca", "Ca", "Ca", "Ca", "Ca", "Ca", "O", "O", "O", "O", "O", "O", "O", "O", "O", "O", "O", "O", "O", "O", "O", "O", "Zr", "Zr", "Zr", "Zr", "Zr", "Zr", "Zr", "Zr", "O", "O", "O", "O", "O", "O", "O", "O", "Ca", "Ca", "Ca", "Ca", "Ca", "Ca", "Ca", "Ca", "O", "O", "O", "O", "O", "O", "O", "O", "O", "O", "O", "O", "O", "O", "O", "O", "Zr", "Zr", "Zr", "Zr", "Zr", "Zr", "Zr", "Zr", "O", "O", "O", "O", "O", "O", "O", "O", "Bi", "Bi", "Bi", "Bi", "Bi", "Bi", "Bi", "Bi", "Bi", "Bi", "Bi", "Bi", "Bi", "Bi", "Bi", "Bi", "Bi", "Bi", "Bi", "Bi", "Bi", "Bi", "Bi", "Bi", "Bi", "Bi", "Bi", "Bi", "Bi", "Bi", "Bi", "Bi", "Bi", "Bi", "Bi", "Bi", "Bi", "Bi", "Bi", "Bi", "Bi", "Bi"], "positions_angstrom": [[-2.648, 0.357, 5.663], [-2.648, 6.112, 5.663], [-8.213, 6.112, 5.663], [-8.213, 0.357, 5.663], [-5.7, 3.235, 5.663], [-5.7, -2.521, 5.663], [-0.135, 3.235, 5.663], [-0.135, 8.99, 5.663], [-2.242, 2.582, 5.5], [-2.242, 8.337, 5.5], [-7.806, -3.173, 5.5], [-7.806, 2.582, 5.5], [-0.542, 5.46, 5.5], [-0.542, 11.215, 5.5], [-6.106, -0.296, 5.5], [-6.106, 5.46, 5.5], [-3.823, 4.65, 7.01], [-3.823, -1.105, 7.01], [-9.388, -1.105, 7.01], [-9.388, 4.65, 7.01], [-4.525, 1.773, 7.01], [-4.525, 7.528, 7.01], [-10.09, -3.982, 7.01], [-10.09, 1.773, 7.01], [-2.801, 2.894, 7.43], [-2.801, 8.65, 7.43], [-8.366, -2.861, 7.43], [-8.366, 2.894, 7.43], [-5.546, 0.017, 7.43], [-5.546, 5.772, 7.43], [-11.111, -5.738, 7.43], [-11.111, 0.017, 7.43], [-1.744, 1.076, 7.862], [-1.744, 6.832, 7.862], [-7.308, 6.832, 7.862], [-7.308, 1.076, 7.862], [-1.04, 3.954, 7.862], [-1.04, 9.709, 7.862], [-6.604, -1.801, 7.862], [-6.604, 3.954, 7.862], [-2.714, 5.451, 9.476], [-2.714, -0.304, 9.476], [-8.279, -0.304, 9.476], [-8.279, 5.451, 9.476], [-0.068, 2.574, 9.476], [-0.068, 8.329, 9.476], [-5.633, 8.329, 9.476], [-5.633, 2.574, 9.476], [-3.382, 3.121, 9.471], [-3.382, 8.876, 9.471], [-8.947, -2.634, 9.471], [-8.947, 3.121, 9.471], [-4.966, 0.243, 9.471], [-4.966, 5.999, 9.471], [-10.53, 5.999, 9.471], [-10.53, 0.243, 9.471], [-1.097, 4.028, 11.0], [-1.097, 9.783, 11.0], [-6.661, -1.727, 11.0], [-6.661, 4.028, 11.0], [-1.686, 1.15, 11.0], [-1.686, 6.906, 11.0], [-7.251, 6.906, 11.0], [-7.251, 1.15, 11.0], [-5.561, -0.002, 11.458], [-5.561, 5.753, 11.458], [-11.126, 5.753, 11.458], [-11.126, -0.002, 11.458], [-2.786, 2.876, 11.458], [-2.786, 8.631, 11.458], [-8.351, -2.88, 11.458], [-8.351, 2.876, 11.458], [-4.469, 1.729, 11.929], [-4.469, 7.484, 11.929], [-10.034, -4.026, 11.929], [-10.034, 1.729, 11.929], [-3.878, 4.607, 11.929], [-3.878, -1.148, 11.929], [-9.443, -1.148, 11.929], [-9.443, 4.607, 11.929], [-2.872, 0.302, 13.474], [-2.876, 6.056, 13.474], [-8.438, 6.059, 13.476], [-8.439, 0.299, 13.472], [-5.47, 3.178, 13.476], [-5.477, -2.579, 13.475], [-11.037, -2.578, 13.478], [-11.042, 3.18, 13.473], [-2.167, 2.64, 13.472], [-2.169, 8.392, 13.471], [-7.736, -3.113, 13.472], [-7.729, 2.637, 13.471], [-0.615, 5.52, 13.472], [-0.613, -0.237, 13.471], [-6.18, -0.237, 13.471], [-6.179, 5.516, 13.471], [-3.911, 4.573, 14.983], [-3.915, -1.184, 14.971], [-9.475, -1.178, 14.981], [-9.476, 4.571, 14.981], [-4.432, 1.696, 14.984], [-4.433, 7.445, 14.978], [-9.999, -4.059, 14.983], [-9.998, 1.695, 14.97], [-2.768, 2.894, 15.456], [-2.781, 8.649, 15.452], [-8.339, -2.861, 15.46], [-8.337, 2.888, 15.447], [-5.573, 0.013, 15.45], [-5.575, 5.766, 15.456], [-0.007, 0.014, 15.456], [-0.008, 5.772, 15.449], [-1.668, 1.169, 15.961], [-1.664, 6.929, 15.966], [-7.235, 6.923, 15.955], [-7.232, 1.168, 15.961], [-1.102, 4.046, 15.952], [-1.116, 9.802, 15.95], [-6.673, -1.71, 15.96], [-6.68, 4.042, 15.956], [-2.653, 5.508, 17.588], [-2.634, -0.249, 17.598], [-8.194, -0.265, 17.584], [-8.208, 5.513, 17.583], [-0.135, 2.606, 17.586], [-0.167, 8.387, 17.57], [-5.711, 8.368, 17.6], [-5.691, 2.62, 17.582], [-3.396, 3.107, 17.478], [-3.406, 8.855, 17.474], [-8.967, -2.647, 17.478], [-8.993, 3.087, 17.475], [-4.936, 0.224, 17.474], [-4.953, 5.967, 17.478], [-10.509, 5.969, 17.476], [-10.483, 0.256, 17.477], [-1.19, 4.187, 18.982], [-1.199, 9.929, 19.016], [-6.76, -1.575, 19.018], [-6.77, 4.165, 18.992], [-1.582, 1.3, 19.034], [-1.575, 7.059, 19.024], [-7.158, 7.048, 19.025], [-7.149, 1.297, 19.031], [-5.457, -0.019, 19.385], [-5.46, 5.737, 19.406], [-11.018, 5.738, 19.41], [-11.019, -0.02, 19.369], [-2.885, 2.874, 19.402], [-2.895, 8.625, 19.4], [-8.464, -2.893, 19.416], [-8.45, 2.88, 19.37], [-4.488, 1.776, 19.829], [-4.511, 7.52, 19.818], [-10.066, -3.99, 19.83], [-10.045, 1.751, 19.933], [-3.85, 4.649, 19.848], [-3.848, -1.11, 19.847], [-9.429, -1.11, 19.858], [-9.407, 4.635, 19.847], [-18.934, 2.999, 22.728], [-11.04, 5.456, 22.745], [-15.801, 6.263, 22.688], [-9.433, 12.871, 22.587], [-12.633, 9.562, 22.613], [-17.397, 10.396, 22.665], [-14.178, 2.189, 22.719], [-16.329, 3.741, 24.306], [-19.52, 0.45, 24.259], [-13.181, 7.058, 24.267], [-17.919, 7.85, 24.254], [-9.994, 10.327, 24.204], [-14.748, 11.126, 24.209], [-11.549, 2.889, 24.273], [-17.114, 1.15, 26.704], [-9.164, 3.616, 26.704], [-13.934, 4.438, 26.704], [-18.703, 5.261, 26.704], [-10.754, 7.727, 26.704], [-15.524, 8.549, 26.704], [-12.344, 11.838, 26.704], [-19.233, 2.794, 28.317], [-11.284, 5.261, 28.317], [-16.054, 6.083, 28.317], [-9.694, 12.66, 28.317], [-12.874, 9.372, 28.317], [-17.644, 10.194, 28.317], [-14.464, 1.972, 28.317], [-16.584, 3.616, 30.716], [-19.763, 0.328, 30.716], [-13.404, 6.905, 30.716], [-18.173, 7.727, 30.716], [-10.224, 10.194, 30.716], [-14.994, 11.016, 30.716], [-11.814, 2.794, 30.716], [-17.114, 1.15, 32.328], [-9.164, 3.616, 32.328], [-13.934, 4.438, 32.328], [-18.703, 5.261, 32.328], [-10.754, 7.727, 32.328], [-15.524, 8.549, 32.328], [-12.344, 11.838, 32.328]]}, "run_times": ["search of a film's placings with PET-MAD (202 atoms): 137 s on 16 vCPUs (Intel Xeon).", "r²SCAN+rVV10 relaxation of a slab (202 atoms): 641 s on 60 vCPUs (Intel Xeon).", "r²SCAN+rVV10 relaxation of a slab, 4 runs (42 to 160 atoms): 48 to 616 s each on 16 vCPUs (AMD EPYC).", "r²SCAN+rVV10 levels of a slab (202 atoms): 252 s on 60 vCPUs (AMD EPYC)."]}